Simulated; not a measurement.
{"formula": "Sc2ZnAl2", "space_group": "P4/mbm", "property": "electric field gradients and quadrupole couplings", "method": {"name": "r²SCAN", "program": "dft", "known_error": "In our tests on 74 crystals, 83 quadrupole couplings of various elements lay typically 10% from the measured ones, and within 25% four times in five, though small ones can be far off."}, "notes": ["The gradients are for atoms at rest. Vzz is the tensor's principal value of largest size. A coupling is the size of eQVzz/h, for the isotope's tabulated quadrupole moment Q (Stone, IAEA, INDC(NDS)-0833, 2021)."], "caution": "Some of these results are doubtful; see the notes after them.", "values": {"sites": {"Sc": {"Vzz_1e21_V_per_m2": -3.26, "asymmetry": 0.28, "isotope": "45Sc", "quadrupole_coupling_size_MHz": 17.3, "highest_NQR_line_MHz": 3.68}, "Zn": {"Vzz_1e21_V_per_m2": -0.05, "asymmetry": 0.0, "isotope": "67Zn", "quadrupole_coupling_size_MHz": 0.151, "highest_NQR_line_MHz": 0.045}, "Al": {"Vzz_1e21_V_per_m2": -2.54, "asymmetry": 0.47, "Vzz_axis": "along c", "isotope": "27Al", "quadrupole_coupling_size_MHz": 9.01, "highest_NQR_line_MHz": 2.6}}}, "structure": {"cell": {"a": 6.563, "c": 4.417}, "sites": [["Sc", "4g", 0.1666, 0.6666, 0], ["Zn", "2b", 0, 0, 0.5], ["Al", "4h", 0.3615, 0.8615, 0.5]], "relaxed_in": "r²SCAN", "starting_structure": "a calculated one from the Alexandria database"}, "ground_state": {"method": "r²SCAN", "program": "dft", "energy_above_hull_meV_per_atom": 63, "magnetic_order": "none"}, "notes_on_the_results": {"notes": ["By Löwdin's projections, Al's p orbital along the axis of Vzz holds 1.10 electrons, and the two across it 0.87 each on average. These counts move charge from anions to cations, so they compare only between sites with like neighbours, and to about 0.03 electron. In our tests such counts followed large changes of a gradient, but not always those of about 10%.", "At Sc and Zn, a coarser mesh of k-points may change the gradient by up to a quarter, or by 0.04 × 10²¹ V/m² where it is small."]}, "run_times": {"this_property": ["r²SCAN single point with electric field gradients (10 atoms, 2,106 k-points): 20 s on 16 vCPUs (Intel Xeon).", "r²SCAN single point with electric field gradients (10 atoms, 980 k-points): 26 s on 4 vCPUs (Intel Xeon).", "r²SCAN single point (10 atoms, 448 k-points): 31 s on 4 vCPUs (Intel Xeon).", "Together these used 9.1 vCPU-minutes."]}}